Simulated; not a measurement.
{"material": "amorphous SiO₂/largely crystalline HfO₂ with an oxide layer of 75% Sc and 25% Ta", "family": "dipole layers between amorphous silica and largely crystalline hafnia", "design": {"dopant": "Ta", "codopant": "Sc", "share": 75}, "added_cations_1e14_per_cm2": {"Sc": 5.44, "Ta": 1.81}, "method": "Learned potentials made this structure. NEP89 quenched the two films, and PET-MAD relaxed them, and then, with every mass set to 25 u, melted the middle of the stack at 5000 K, held it at 3200 K for 4.5 ps, cooled it to 1400 K in 9 ps and then to 100 K, and relaxed it. r²SCAN at 500 eV (PAW, Γ point, dipole correction) then relaxed it for up to 12 steps, towards 0.12 eV/Å. Atoms tagged 0 stayed where the potentials put them, and those tagged 2 moved as one body. The undoped stacks' and crystalline oxides' values were calculated beforehand in the DFT code, with the same PAW files. A threshold shift is the vacuum step of a blank, which is the same stack with a layer of HfO₂, less this stack's.", "check_against_measurements": "This method missed its check: for six elements, differences between mean shifts were 0.32 V off, where 0.25 was allowed and predicting no change gives 0.44. That supports a large change's direction, and not its size. The other quantities are unchecked. Measured with Sc alone, in other stacks: −0.05 V for a whole film of its oxide, with fixed charge taken out (Adachi et al., ECS Transactions 11(4), 157, 2007).", "limits": "There is no silicon channel, gate metal or fixed charge, and the layer was put at the interface by hand. The potentials have no explicit long-range electrostatics. PET-MAD's energies favour large dipoles more than r²SCAN's do, so it probably exaggerates differences between layers. The slab's free faces can set its gap. The melt's height is fixed by an assumed volume for each oxide, which the added thickness mostly repeats.", "note": "This is one small glass. Its step scatters from glass to glass by 0.6 to 1.2 V, depending on the layer, so only the mean of many is a prediction. A state's shares are as the DFT code divides it among the atoms, and another division would give other shares.", "zero_of_the_shifts": "The blank only adds HfO₂ to HfO₂, which should shift nothing, yet its vacuum step lies 0.26 ± 0.05 V from that of the stack with no layer, for an unknown cause. So the zero of these shifts is unsure by about that much, and those from the blank were mostly more negative than the measured ones. This layer's mean shift is negative from the blank and positive from the stack with no layer, so the calculation doesn't show which way it moves a threshold.", "threshold_shift_of_all_cells_V": {"mean": -0.131, "standard_error": 0.081, "cells": 126, "mean_from_the_stack_with_no_layer": 0.129}, "r2SCAN": {"vacuum_step_hafnia_less_silica_eV": 1.195, "slab_gap_eV": 2.514, "highest_filled_state_shares": {"O": 0.96, "Si": 0.0, "Hf": 0.04, "Sc": 0.0, "Ta": 0.0}, "lowest_empty_state_shares": {"O": 0.21, "Si": 0.01, "Hf": 0.03, "Sc": 0.73, "Ta": 0.01}, "threshold_shift_V": -2.715, "largest_force_left_eV_per_angstrom": 0.112, "dopants": {"Sc": {"effective_coordination_number": 4.48, "oxygen_bond_angstrom": 2.047, "share_of_its_oxygens_on_Si": 0.4, "share_of_its_oxygens_on_Hf": 0.68}, "Ta": {"effective_coordination_number": 5.0, "oxygen_bond_angstrom": 1.931, "share_of_its_oxygens_on_Si": 0.0, "share_of_its_oxygens_on_Hf": 0.8}}, "Si_O_Si_bridges": 43, "oxygens_on_one_Si": 10, "O_O_bonds": 0}, "structure_from_the_learned_potentials": {"cell_angstrom": [10.5, 10.5, 29.0], "elements": "O Si O Si O O O Si O O Si Si O O Si Si O Si O Si O O O O O O Si O O Si Si O Si O O O O O O O O O Si O Si Si Si Si O O O O O O O O Si Si O O O O Si Si O O Si O O O O Si O O Hf O Hf O O O O O O O Hf Hf O Hf O O O O O O O O O O O Hf O Hf O O O Hf Hf O Hf O Hf O O O O Hf O O O O O Hf Hf Hf O Hf O Hf O O O O O Hf Hf O Hf Hf Hf O Hf O Hf O Sc O O Sc Sc O O O Sc O Sc O O O Ta O O O Ta O Sc O", "tags": "1001101011100111000101100011100111001000000110010111100010001011001111101211211111111112221221112222222121112221222121212221111122212112222111221111111111111111111111", "positions_angstrom": [[4.874, 3.695, 12.096], [8.084, 5.656, 6.632], [2.458, 1.23, 7.828], [2.094, 0.614, 13.742], [3.873, 5.96, 9.985], [4.621, 7.228, 5.537], [2.408, 2.836, 9.951], [8.967, 0.831, 7.216], [3.705, 5.008, 17.1], [5.912, 7.461, 9.862], [1.716, 1.956, 11.146], [7.81, 8.662, 6.834], [7.625, 8.585, 8.467], [8.197, 6.498, 10.668], [2.746, 6.051, 11.157], [6.469, 8.988, 9.558], [8.011, 5.58, 8.261], [2.859, 3.557, 5.799], [8.404, 7.239, 6.305], [6.528, 6.191, 10.643], [5.014, 1.647, 7.275], [3.229, 9.949, 13.946], [0.382, 2.706, 11.719], [6.356, 9.006, 6.202], [0.539, 3.223, 7.997], [4.599, 8.04, 8.001], [5.991, 3.206, 10.955], [9.598, 4.423, 10.264], [6.148, 6.382, 12.17], [5.016, 5.669, 5.951], [3.93, 6.607, 8.427], [6.879, 9.454, 11.106], [1.228, 7.42, 9.217], [3.148, 6.249, 12.714], [9.648, 1.973, 6.268], [4.716, 5.544, 7.529], [1.282, 0.639, 10.363], [10.43, 6.488, 8.985], [6.643, 5.344, 5.867], [5.637, 10.237, 8.79], [2.336, 6.854, 8.185], [2.965, 3.714, 7.411], [6.07, 1.26, 8.422], [6.868, 2.26, 11.94], [4.66, 10.294, 14.695], [10.417, 3.417, 6.478], [4.815, 8.59, 6.471], [10.01, 9.536, 12.549], [9.85, 0.458, 8.511], [9.815, 9.677, 10.943], [8.574, 10.239, 13.088], [2.578, 1.546, 12.454], [1.801, 7.325, 10.754], [3.967, 4.629, 5.204], [7.546, 1.38, 7.775], [0.984, 8.976, 9.076], [7.088, 9.489, 12.738], [3.644, 0.997, 6.686], [3.87, 9.921, 6.256], [9.304, 4.615, 6.247], [7.247, 4.463, 13.498], [1.226, 3.705, 5.496], [9.081, 5.743, 9.477], [0.111, 4.275, 11.52], [8.76, 9.914, 6.429], [3.258, 1.998, 5.44], [0.176, 10.219, 9.675], [5.919, 10.322, 13.526], [5.741, 2.263, 9.648], [1.588, 4.908, 11.244], [1.908, 1.472, 15.096], [2.073, 2.758, 8.363], [6.451, 4.629, 10.234], [3.272, 9.191, 21.974], [8.627, 9.53, 17.848], [7.822, 9.435, 15.877], [1.519, 8.077, 22.259], [4.874, 3.95, 14.896], [1.548, 2.736, 20.125], [2.854, 7.698, 17.633], [8.481, 7.991, 20.13], [1.393, 0.098, 20.269], [5.023, 2.036, 20.113], [7.335, 8.11, 13.527], [3.126, 1.534, 19.537], [4.851, 8.784, 18.021], [3.599, 10.118, 18.815], [10.27, 0.164, 23.362], [8.518, 4.262, 23.788], [5.017, 4.261, 23.796], [9.83, 2.992, 18.039], [8.521, 1.456, 23.737], [1.522, 9.516, 23.786], [8.432, 2.664, 20.169], [7.311, 2.277, 14.997], [1.556, 3.9, 16.356], [10.269, 9.192, 21.973], [8.518, 9.514, 23.788], [5.019, 6.704, 23.739], [3.271, 5.411, 23.364], [10.266, 1.414, 21.778], [3.272, 0.161, 23.365], [1.516, 6.706, 23.731], [6.386, 4.909, 18.821], [1.515, 1.457, 23.735], [10.45, 1.509, 19.688], [8.516, 4.053, 14.954], [9.806, 2.525, 14.94], [6.77, 0.162, 23.364], [3.272, 3.942, 21.973], [8.518, 2.826, 22.262], [5.814, 6.371, 15.084], [6.766, 3.943, 21.975], [3.271, 1.415, 21.782], [5.02, 9.512, 23.792], [0.508, 2.162, 16.564], [6.764, 6.665, 21.782], [1.198, 0.921, 18.04], [6.767, 9.193, 21.972], [6.537, 9.952, 18.451], [10.269, 6.664, 21.778], [8.518, 8.077, 22.262], [6.768, 5.411, 23.366], [1.702, 9.294, 18.836], [5.296, 7.907, 19.862], [10.165, 6.944, 19.586], [8.194, 7.473, 17.67], [7.349, 7.491, 15.8], [1.522, 4.264, 23.788], [3.271, 6.665, 21.781], [5.023, 1.455, 23.741], [3.604, 2.27, 17.762], [8.521, 6.703, 23.732], [5.856, 2.562, 13.699], [6.92, 6.79, 19.428], [10.27, 3.94, 21.973], [5.019, 8.075, 22.263], [1.521, 2.826, 22.261], [10.27, 5.412, 23.361], [5.872, 7.082, 17.443], [6.81, 1.147, 19.646], [8.801, 0.286, 19.415], [5.018, 2.824, 22.265], [6.768, 1.417, 21.781], [5.642, 5.138, 16.853], [4.594, 1.415, 14.867], [8.719, 6.218, 14.895], [1.026, 6.576, 13.452], [4.999, 5.477, 13.534], [0.673, 10.401, 13.28], [7.745, 4.496, 16.697], [1.531, 6.524, 15.264], [8.171, 6.344, 12.967], [10.078, 5.097, 12.836], [3.396, 2.954, 16.049], [9.581, 0.513, 16.676], [0.729, 5.855, 18.216], [10.162, 7.971, 12.945], [2.095, 5.989, 16.999], [8.75, 5.408, 19.548], [1.412, 7.837, 20.149], [10.417, 8.628, 18.205], [8.108, 3.826, 18.587], [6.96, 2.36, 18.119], [8.556, 0.733, 15.073], [4.932, 9.395, 15.975]]}, "structure_after_r2SCAN": {"cell_angstrom": [10.5, 10.5, 29.0], "elements": "O Si O Si O O O Si O O Si Si O O Si Si O Si O Si O O O O O O Si O O Si Si O Si O O O O O O O O O Si O Si Si Si Si O O O O O O O O Si Si O O O O Si Si O O Si O O O O Si O O Hf O Hf O O O O O O O Hf Hf O Hf O O O O O O O O O O O Hf O Hf O O O Hf Hf O Hf O Hf O O O O Hf O O O O O Hf Hf Hf O Hf O Hf O O O O O Hf Hf O Hf Hf Hf O Hf O Hf O Sc O O Sc Sc O O O Sc O Sc O O O Ta O O O Ta O Sc O", "tags": "1001101011100111000101100011100111001000000110010111100010001011001111101211211111111112221221112222222121112221222121212221111122212112222111221111111111111111111111", "positions_angstrom": [[4.933, 3.718, 12.042], [8.084, 5.656, 6.632], [2.458, 1.23, 7.828], [2.23, 0.636, 13.66], [3.881, 5.98, 9.982], [4.621, 7.228, 5.537], [2.464, 2.86, 9.921], [8.967, 0.831, 7.216], [3.889, 5.212, 16.882], [5.898, 7.529, 9.87], [1.768, 1.969, 11.103], [7.81, 8.662, 6.834], [7.625, 8.585, 8.467], [8.197, 6.554, 10.628], [2.734, 6.047, 11.148], [6.494, 9.023, 9.559], [8.011, 5.58, 8.261], [2.859, 3.557, 5.799], [8.404, 7.239, 6.305], [6.52, 6.243, 10.617], [5.014, 1.647, 7.275], [3.393, 10.003, 13.869], [0.431, 2.705, 11.674], [6.356, 9.006, 6.202], [0.539, 3.223, 7.997], [4.599, 8.04, 8.001], [6.039, 3.264, 10.899], [9.569, 4.427, 10.263], [6.14, 6.462, 12.129], [5.016, 5.669, 5.951], [3.93, 6.607, 8.427], [6.975, 9.553, 11.033], [1.231, 7.421, 9.225], [3.103, 6.202, 12.71], [9.648, 1.973, 6.268], [4.716, 5.544, 7.529], [1.336, 0.671, 10.285], [10.43, 6.488, 8.985], [6.643, 5.344, 5.867], [5.637, 10.237, 8.79], [2.336, 6.854, 8.185], [2.965, 3.714, 7.411], [6.07, 1.26, 8.422], [7.001, 2.362, 11.832], [4.831, 10.392, 14.584], [10.417, 3.417, 6.478], [4.815, 8.59, 6.471], [10.102, 9.581, 12.51], [9.85, 0.458, 8.511], [9.863, 9.72, 10.915], [8.69, 10.337, 13.01], [2.681, 1.547, 12.355], [1.819, 7.346, 10.749], [3.967, 4.629, 5.204], [7.546, 1.38, 7.775], [0.984, 8.976, 9.076], [7.205, 9.618, 12.656], [3.644, 0.997, 6.686], [3.87, 9.921, 6.256], [9.304, 4.615, 6.247], [7.347, 4.568, 13.374], [1.226, 3.705, 5.496], [9.077, 5.753, 9.48], [0.126, 4.272, 11.489], [8.76, 9.914, 6.429], [3.258, 1.998, 5.44], [0.212, 10.242, 9.654], [6.047, 10.507, 13.383], [5.752, 2.296, 9.612], [1.569, 4.918, 11.111], [2.06, 1.543, 14.967], [2.073, 2.758, 8.363], [6.448, 4.698, 10.171], [3.548, 9.449, 21.754], [8.863, 9.684, 17.718], [8.049, 9.577, 15.733], [1.796, 8.335, 22.04], [5.055, 4.022, 14.799], [1.811, 2.967, 19.892], [3.081, 7.899, 17.475], [8.748, 8.24, 19.885], [1.665, 0.346, 20.049], [5.3, 2.24, 19.898], [7.378, 8.231, 13.423], [3.394, 1.751, 19.364], [5.098, 8.975, 17.908], [3.83, 10.354, 18.551], [10.547, 0.422, 23.143], [8.796, 4.52, 23.569], [5.294, 4.519, 23.576], [10.064, 3.233, 17.824], [8.798, 1.714, 23.518], [1.799, 9.774, 23.567], [8.712, 2.89, 19.957], [7.487, 2.415, 14.889], [1.739, 4.078, 16.088], [10.546, 9.45, 21.754], [8.795, 9.772, 23.569], [5.296, 6.962, 23.519], [3.548, 5.669, 23.145], [10.544, 1.672, 21.558], [3.548, 0.419, 23.146], [1.793, 6.963, 23.512], [6.628, 5.091, 18.69], [1.792, 1.715, 23.515], [10.709, 1.749, 19.49], [8.681, 4.179, 14.782], [9.973, 2.652, 14.742], [7.047, 0.42, 23.145], [3.549, 4.2, 21.754], [8.795, 3.084, 22.043], [5.996, 6.446, 14.975], [7.042, 4.2, 21.755], [3.548, 1.673, 21.563], [5.297, 9.77, 23.572], [0.674, 2.355, 16.372], [7.041, 6.923, 21.563], [1.415, 1.124, 17.81], [7.044, 9.451, 21.753], [6.773, 10.144, 18.278], [10.546, 6.922, 21.559], [8.795, 8.335, 22.043], [7.045, 5.668, 23.147], [1.923, 9.556, 18.594], [5.546, 8.138, 19.711], [10.444, 7.158, 19.406], [8.404, 7.626, 17.498], [7.483, 7.656, 15.698], [1.799, 4.521, 23.569], [3.548, 6.923, 21.561], [5.3, 1.713, 23.521], [3.866, 2.53, 17.608], [8.798, 6.961, 23.513], [6.016, 2.636, 13.623], [7.172, 6.977, 19.297], [10.548, 4.198, 21.754], [5.296, 8.332, 22.044], [1.798, 3.084, 22.041], [10.547, 5.669, 23.142], [6.069, 7.232, 17.323], [7.079, 1.354, 19.452], [9.068, 0.498, 19.227], [5.296, 3.082, 22.046], [7.045, 1.674, 21.561], [5.839, 5.255, 16.775], [4.74, 1.5, 14.798], [8.868, 6.364, 14.745], [0.999, 6.608, 13.49], [5.048, 5.562, 13.522], [0.805, 10.409, 13.218], [7.951, 4.686, 16.528], [1.621, 6.816, 15.222], [8.182, 6.445, 12.897], [10.116, 5.078, 12.817], [3.553, 3.096, 15.885], [9.762, 0.704, 16.549], [1.023, 5.968, 18.15], [10.203, 8.015, 12.867], [2.313, 6.216, 16.885], [8.991, 5.638, 19.365], [1.662, 8.113, 19.929], [10.668, 8.785, 17.96], [8.36, 4.048, 18.409], [7.228, 2.564, 17.93], [8.738, 0.872, 14.964], [5.218, 9.44, 15.789]]}, "run_times": ["melt and quench of 2 cells with the learned potential PET-MAD, 64 runs (166 atoms): 2,144 to 5,477 s each on 4 vCPUs (AMD EPYC, Intel Xeon).", "r²SCAN relaxation, 127 runs (166 atoms): 121 to 1,001 s each on 16 vCPUs (AMD EPYC, Intel Xeon).", "HSE06 single point, 4 runs (166 atoms): 422 to 528 s each on 16 vCPUs (AMD EPYC)."]}